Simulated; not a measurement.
{"material": "amorphous B₂Hf₂O₇ on SiGe₃", "family": "amorphous insulators on silicon, germanium and other cubic channels", "design": {"channel": "SiGe3", "host": "Hf", "guest": "B", "share": 0.5, "nitrogen": 0}, "what": "one periodic stack of amorphous B₂Hf₂O₇ and SiGe₃(001), with two interfaces", "formula": "Hf24B24Ge64O100Si24", "method": "A stack is periodic, with two abrupt interfaces on SiGe₃(001), and has no native oxide, interlayer, hydrogen or fixed charge. The insulator has just enough extra anions to take the electrons of the faces' cut bonds. The channel is an unstrained, ordered cell of eight atoms, and not a random alloy. The insulator was melted and quenched between the faces by the learned potential PET-MAD, with every mass set to 25 u, under restraints that keep the channel whole, its back bonds free of anions, the anions apart and the film unpolarised. Then r²SCAN relaxed it for up to about eight steps at one k-point, with the channel's inner planes held, and lined up the two sides by the potentials at their atoms. The insulator's edges are medians over 6 cells of the glass alone, which PET-MAD quenched and r²SCAN relaxed. They are from PBE0 with 1/ε∞ of exact exchange, in one snapshot of PET-MAD's zero-point and 300 K vibrations. The channel's edges are HSE06's at r²SCAN's lattice, with the valence edge raised as spin–orbit coupling raises r²SCAN's. The code is our DFT code, but for the channel's lattice and spin–orbit shift and the glass's ε∞, which are VASP's.", "check_against_measurements": {"summary": "This method failed its check, against internal photoemission from one group on 12 channels and photoemission from seven groups on silicon. Between channels, a change in the insulator's conduction edge over the channel's valence edge was 0.68 eV off (root mean square), where 0.5 was allowed and predicting no change gives 0.70. A change of insulator was 0.69 eV off for electrons, against 0.64, and 0.87 for holes, against 0.92. Without silica, both were about twice as far off as predicting no change. Against internal photoemission, the conduction edges of insulators other than silica lay 0.5 eV too low on silicon, on average, and 0.5 eV too high on germanium. Barriers for holes were 0.7 eV too high on average, and Al₂O₃'s and HfO₂'s on silicon 0.9 to 2.3 eV too high. Nine of the alloy channels weren't compared, SiGe among them. The channel's gap, which the barrier for electrons subtracts, is unchecked, as are the density, the permittivity and the bonds.", "properties": {}}, "caveats": ["The potential feels no long-range field, and it sets where the ions near the interface end up, and so the interface's dipole. Melting eight pairs again in r²SCAN moved their mean barriers by up to 0.7 eV, and the standard errors leave that out.", "A stack has a gap if r²SCAN gives it over 0.3 eV at its one k-point. The others are averaged in, and the mean is unsound if they are the majority.", "By our own rule, a cell is partly crystallised if its cations' strongest Bragg peak is over half a perfect crystal's. Glassy ones have 0.15 to 0.4 of it, and some lie between.", "The hybrid's gaps of these glasses can miss those of real films by about 2 eV either way. Silica's is 9.9 eV against a measured 8.9 (Afanas'ev and Stesmans, 2000)."], "this_stack": {"electron_barrier_ev": 2.73, "hole_barrier_ev": 3.776, "r2scan_gap_at_one_k_point_ev": 1.127}, "mean_of_all_stacks": {"electron_barrier_ev": 2.792, "hole_barrier_ev": 3.714, "percent_with_a_gap": 90.0}, "partly_crystallised": false, "strongest_bragg_peak_of_the_cations": 0.175, "mean_atom_of_the_channel_faces": {"bonds_to_insulator_anions": 2.062, "bonds_to_insulator_cations": 0.0, "bonds_along_the_face": 0.0, "share_with_under_four_bonds": 0.0}, "largest_force_left_ev_angstrom": 0.039, "quench_ps": 13.8, "structure_from_learned_potential": {"lattice_angstrom": [[11.229, 0.0, 0.0], [0.0, 11.229, 0.0], [0.0, 0.0, 32.378]], "sites_fractional": [["Ge", 0.9822, 0.9713, 0.4241], ["Ge", 0.2804, 0.2499, 0.436], ["Ge", 0.0258, 0.5108, 0.4378], ["Ge", 0.2511, 0.7739, 0.4297], ["Ge", 0.5298, 0.0288, 0.4381], ["Ge", 0.7494, 0.2285, 0.4335], ["Ge", 0.4789, 0.4741, 0.4365], ["Ge", 0.7757, 0.7663, 0.4326], ["Ge", 0.3851, 0.1197, 0.3887], ["Ge", 0.3726, 0.6222, 0.3931], ["Ge", 0.8708, 0.1177, 0.3855], ["Ge", 0.8818, 0.6176, 0.3917], ["Si", 0.1347, 0.3695, 0.3945], ["Si", 0.1206, 0.8682, 0.3822], ["Si", 0.6334, 0.3784, 0.3941], ["Si", 0.6283, 0.8774, 0.3933], ["Si", 0.2504, 0.9995, 0.3467], ["Si", 0.2481, 0.4976, 0.3493], ["Si", 0.743, 0.9947, 0.3462], ["Si", 0.7508, 0.499, 0.3494], ["Ge", 0.0045, 0.2525, 0.349], ["Ge", 0.995, 0.7426, 0.3447], ["Ge", 0.5074, 0.2558, 0.3482], ["Ge", 0.5013, 0.751, 0.35], ["Ge", 0.1264, 0.1236, 0.3035], ["Ge", 0.3736, 0.3764, 0.3035], ["Ge", 0.1264, 0.6236, 0.3035], ["Ge", 0.3736, 0.8764, 0.3035], ["Ge", 0.6264, 0.1236, 0.3035], ["Ge", 0.8736, 0.3764, 0.3035], ["Ge", 0.6264, 0.6236, 0.3035], ["Ge", 0.8736, 0.8764, 0.3035], ["Ge", 0.0014, 0.9986, 0.2591], ["Ge", 0.2486, 0.2514, 0.2591], ["Ge", 0.0014, 0.4986, 0.2591], ["Ge", 0.2486, 0.7514, 0.2591], ["Ge", 0.5014, 0.9986, 0.2591], ["Ge", 0.7486, 0.2514, 0.2591], ["Ge", 0.5014, 0.4986, 0.2591], ["Ge", 0.7486, 0.7514, 0.2591], ["Ge", 0.3736, 0.1236, 0.2158], ["Ge", 0.3736, 0.6236, 0.2158], ["Ge", 0.8736, 0.1236, 0.2158], ["Ge", 0.8736, 0.6236, 0.2158], ["Si", 0.1264, 0.3764, 0.2158], ["Si", 0.1264, 0.8764, 0.2158], ["Si", 0.6264, 0.3764, 0.2158], ["Si", 0.6264, 0.8764, 0.2158], ["Si", 0.2486, 0.9986, 0.1734], ["Si", 0.2486, 0.4986, 0.1734], ["Si", 0.7486, 0.9986, 0.1734], ["Si", 0.7486, 0.4986, 0.1734], ["Ge", 0.0014, 0.2514, 0.1734], ["Ge", 0.0014, 0.7514, 0.1734], ["Ge", 0.5014, 0.2514, 0.1734], ["Ge", 0.5014, 0.7514, 0.1734], ["Ge", 0.1264, 0.1236, 0.1301], ["Ge", 0.3736, 0.3764, 0.1301], ["Ge", 0.1264, 0.6236, 0.1301], ["Ge", 0.3736, 0.8764, 0.1301], ["Ge", 0.6264, 0.1236, 0.1301], ["Ge", 0.8736, 0.3764, 0.1301], ["Ge", 0.6264, 0.6236, 0.1301], ["Ge", 0.8736, 0.8764, 0.1301], ["Ge", 0.0033, 0.0016, 0.0857], ["Ge", 0.2477, 0.2508, 0.0875], ["Ge", 0.0048, 0.5036, 0.0842], ["Ge", 0.2446, 0.7518, 0.0829], ["Ge", 0.4974, 0.0043, 0.0871], ["Ge", 0.7485, 0.2508, 0.086], ["Ge", 0.5031, 0.5025, 0.0845], ["Ge", 0.7516, 0.7473, 0.0863], ["Ge", 0.3499, 0.1078, 0.0447], ["Ge", 0.3798, 0.6292, 0.0395], ["Ge", 0.8778, 0.1279, 0.0434], ["Ge", 0.8787, 0.6312, 0.0398], ["Si", 0.1355, 0.3778, 0.0434], ["Si", 0.1295, 0.892, 0.0395], ["Si", 0.629, 0.3755, 0.0424], ["Si", 0.6302, 0.8814, 0.0486], ["Si", 0.2687, 0.9562, 0.9864], ["Si", 0.2844, 0.4703, 0.0026], ["Si", 0.7535, 0.9959, 0.0066], ["Si", 0.7812, 0.4741, 0.0038], ["Ge", 0.993, 0.2686, 0.0004], ["Ge", 0.9657, 0.8019, 0.9964], ["Ge", 0.4735, 0.2533, 0.0081], ["Ge", 0.4946, 0.7898, 0.0012], ["O", 0.8775, 0.6249, 0.6309], ["Hf", 0.6983, 0.4664, 0.908], ["O", 0.2224, 0.78, 0.4852], ["Hf", 0.9394, 0.8989, 0.7812], ["O", 0.5462, 0.913, 0.6519], ["O", 0.9368, 0.8184, 0.5783], ["O", 0.8246, 0.3659, 0.8782], ["O", 0.6613, 0.0796, 0.9798], ["O", 0.4282, 0.2953, 0.8494], ["O", 0.3559, 0.9931, 0.5473], ["O", 0.3771, 0.3698, 0.981], ["B", 0.3288, 0.2253, 0.849], ["Hf", 0.7963, 0.2034, 0.6502], ["O", 0.9091, 0.3342, 0.6958], ["O", 0.2253, 0.1774, 0.7365], ["O", 0.5233, 0.2011, 0.6095], ["O", 0.1354, 0.9616, 0.8919], ["O", 0.5622, 0.0629, 0.5545], ["O", 0.0386, 0.4838, 0.8538], ["O", 0.0578, 0.1349, 0.5781], ["B", 0.116, 0.914, 0.8524], ["Hf", 0.1101, 0.1305, 0.7812], ["Hf", 0.8309, 0.7305, 0.6849], ["Hf", 0.1959, 0.7748, 0.9085], ["O", 0.5554, 0.7497, 0.9527], ["O", 0.0628, 0.5143, 0.5883], ["O", 0.8782, 0.4719, 0.7867], ["O", 0.7316, 0.6287, 0.7841], ["Hf", 0.372, 0.1939, 0.6376], ["B", 0.9148, 0.7488, 0.9094], ["O", 0.4504, 0.2451, 0.6963], ["O", 0.8518, 0.2466, 0.4768], ["B", 0.2008, 0.6515, 0.4965], ["O", 0.1241, 0.6143, 0.4599], ["O", 0.8934, 0.0694, 0.6699], ["O", 0.5186, 0.5371, 0.4859], ["Hf", 0.9583, 0.3401, 0.8338], ["Hf", 0.1335, 0.1384, 0.9103], ["Hf", 0.0202, 0.9602, 0.6845], ["Hf", 0.4294, 0.338, 0.9104], ["O", 0.7374, 0.3614, 0.6279], ["O", 0.998, 0.2839, 0.5249], ["O", 0.5771, 0.4025, 0.6749], ["O", 0.082, 0.4304, 0.6779], ["O", 0.9317, 0.6456, 0.8842], ["O", 0.7474, 0.5856, 0.5722], ["O", 0.6617, 0.2115, 0.6892], ["Hf", 0.9977, 0.442, 0.7397], ["Hf", 0.1984, 0.0155, 0.591], ["B", 0.467, 0.0227, 0.5327], ["Hf", 0.9948, 0.0962, 0.5209], ["O", 0.1531, 0.5112, 0.7528], ["Hf", 0.5237, 0.6878, 0.8983], ["O", 0.7303, 0.5346, 0.9621], ["O", 0.879, 0.3771, 0.9883], ["O", 0.823, 0.8159, 0.8968], ["O", 0.2601, 0.1582, 0.4797], ["B", 0.7728, 0.5856, 0.6129], ["O", 0.1315, 0.5979, 0.9044], ["O", 0.078, 0.9798, 0.8201], ["B", 0.2064, 0.4148, 0.6705], ["Hf", 0.7947, 0.916, 0.5793], ["O", 0.3687, 0.0144, 0.6348], ["O", 0.2693, 0.1902, 0.5878], ["O", 0.4695, 0.665, 0.5385], ["O", 0.6868, 0.6027, 0.8721], ["O", 0.6579, 0.7724, 0.6955], ["O", 0.9421, 0.4425, 0.4783], ["O", 0.3903, 0.3529, 0.4528], ["O", 0.2753, 0.4349, 0.9038], ["O", 0.9378, 0.7385, 0.8051], ["O", 0.9968, 0.7682, 0.9403], ["B", 0.8202, 0.5667, 0.7668], ["O", 0.8125, 0.0857, 0.8908], ["B", 0.2588, 0.7632, 0.6271], ["O", 0.7489, 0.854, 0.6396], ["O", 0.4122, 0.9261, 0.9907], ["O", 0.0398, 0.23, 0.9503], ["O", 0.9794, 0.2989, 0.6285], ["O", 0.3692, 0.8003, 0.6417], ["B", 0.6439, 0.8454, 0.6629], ["O", 0.8475, 0.0293, 0.5363], ["O", 0.6853, 0.5593, 0.6427], ["O", 0.2845, 0.4534, 0.6988], ["B", 0.5788, 0.0969, 0.9487], ["O", 0.2909, 0.2015, 0.8895], ["O", 0.2029, 0.662, 0.6372], ["O", 0.5122, 0.5029, 0.9114], ["O", 0.3205, 0.9194, 0.4349], ["O", 0.8436, 0.9023, 0.9837], ["O", 0.3138, 0.5883, 0.4923], ["O", 0.0804, 0.9833, 0.743], ["O", 0.502, 0.1342, 0.7768], ["B", 0.2601, 0.465, 0.741], ["O", 0.3538, 0.7217, 0.8935], ["O", 0.5832, 0.037, 0.9132], ["Hf", 0.6474, 0.6693, 0.5307], ["B", 0.2123, 0.5142, 0.9235], ["Hf", 0.3726, 0.2411, 0.7573], ["B", 0.4247, 0.598, 0.5073], ["Hf", 0.7836, 0.7199, 0.8336], ["O", 0.806, 0.241, 0.8121], ["O", 0.0524, 0.2084, 0.8571], ["O", 0.8855, 0.8554, 0.7255], ["O", 0.1298, 0.9747, 0.5337], ["O", 0.1443, 0.6328, 0.5362], ["O", 0.4672, 0.0011, 0.4898], ["O", 0.1355, 0.7961, 0.8507], ["O", 0.1922, 0.8329, 0.5998], ["Hf", 0.7017, 0.9495, 0.8746], ["B", 0.9889, 0.3529, 0.6647], ["O", 0.2744, 0.1852, 0.8137], ["O", 0.9178, 0.0932, 0.7778], ["O", 0.6147, 0.3057, 0.9048], ["O", 0.3396, 0.4119, 0.7668], ["O", 0.6028, 0.8058, 0.8601], ["Hf", 0.2603, 0.9831, 0.4907], ["B", 0.138, 0.5212, 0.5545], ["O", 0.7093, 0.1031, 0.7682], ["O", 0.8828, 0.8723, 0.4505], ["O", 0.2141, 0.5381, 0.9649], ["O", 0.2287, 0.0677, 0.9587], ["O", 0.1395, 0.0303, 0.649], ["O", 0.2247, 0.8331, 0.9641], ["B", 0.4273, 0.9065, 0.6431], ["B", 0.8124, 0.145, 0.7847], ["Hf", 0.0428, 0.699, 0.6063], ["O", 0.7102, 0.0981, 0.6054], ["O", 0.196, 0.4195, 0.5442], ["B", 0.608, 0.1064, 0.7922], ["O", 0.2371, 0.3418, 0.639], ["B", 0.5681, 0.2861, 0.6874], ["O", 0.7179, 0.6957, 0.476], ["B", 0.0327, 0.5746, 0.8789], ["Hf", 0.7227, 0.2119, 0.8681], ["Hf", 0.1205, 0.3058, 0.5843], ["O", 0.6709, 0.8261, 0.5524], ["B", 0.5976, 0.121, 0.5901], ["O", 0.7872, 0.9015, 0.82], ["B", 0.667, 0.4387, 0.6482], ["O", 0.6251, 0.0879, 0.835], ["O", 0.0366, 0.3005, 0.7773], ["O", 0.6417, 0.1318, 0.4551], ["B", 0.9308, 0.3298, 0.4933], ["O", 0.9962, 0.7929, 0.6607], ["O", 0.8699, 0.5862, 0.7273], ["O", 0.0636, 0.0408, 0.4639], ["O", 0.4947, 0.1898, 0.9553]]}, "structure_after_r2scan": {"lattice_angstrom": [[11.229, 0.0, 0.0], [0.0, 11.229, 0.0], [0.0, 0.0, 32.378]], "sites_fractional": [["Ge", 0.9801, 0.9677, 0.422], ["Ge", 0.2796, 0.2514, 0.4343], ["Ge", 0.0224, 0.5092, 0.4355], ["Ge", 0.2482, 0.7727, 0.4277], ["Ge", 0.527, 0.0283, 0.436], ["Ge", 0.746, 0.2252, 0.4313], ["Ge", 0.4777, 0.4734, 0.4348], ["Ge", 0.7748, 0.765, 0.4306], ["Ge", 0.3829, 0.1199, 0.388], ["Ge", 0.3712, 0.6219, 0.3927], ["Ge", 0.8702, 0.1163, 0.3845], ["Ge", 0.8807, 0.6172, 0.3906], ["Si", 0.1336, 0.369, 0.3941], ["Si", 0.1198, 0.8671, 0.3809], ["Si", 0.6336, 0.3789, 0.3937], ["Si", 0.6277, 0.8769, 0.393], ["Si", 0.2508, 0.9993, 0.3459], ["Si", 0.2472, 0.4974, 0.3486], ["Si", 0.7421, 0.9939, 0.3454], ["Si", 0.7506, 0.4986, 0.3482], ["Ge", 0.0042, 0.2525, 0.348], ["Ge", 0.994, 0.742, 0.3436], ["Ge", 0.5072, 0.2552, 0.3478], ["Ge", 0.5009, 0.7507, 0.3493], ["Ge", 0.1264, 0.1236, 0.3035], ["Ge", 0.3736, 0.3764, 0.3035], ["Ge", 0.1264, 0.6236, 0.3035], ["Ge", 0.3736, 0.8764, 0.3035], ["Ge", 0.6264, 0.1236, 0.3035], ["Ge", 0.8736, 0.3764, 0.3035], ["Ge", 0.6264, 0.6236, 0.3035], ["Ge", 0.8736, 0.8764, 0.3035], ["Ge", 0.0014, 0.9986, 0.2591], ["Ge", 0.2486, 0.2514, 0.2591], ["Ge", 0.0014, 0.4986, 0.2591], ["Ge", 0.2486, 0.7514, 0.2591], ["Ge", 0.5014, 0.9986, 0.2591], ["Ge", 0.7486, 0.2514, 0.2591], ["Ge", 0.5014, 0.4986, 0.2591], ["Ge", 0.7486, 0.7514, 0.2591], ["Ge", 0.3736, 0.1236, 0.2158], ["Ge", 0.3736, 0.6236, 0.2158], ["Ge", 0.8736, 0.1236, 0.2158], ["Ge", 0.8736, 0.6236, 0.2158], ["Si", 0.1264, 0.3764, 0.2158], ["Si", 0.1264, 0.8764, 0.2158], ["Si", 0.6264, 0.3764, 0.2158], ["Si", 0.6264, 0.8764, 0.2158], ["Si", 0.2486, 0.9986, 0.1734], ["Si", 0.2486, 0.4986, 0.1734], ["Si", 0.7486, 0.9986, 0.1734], ["Si", 0.7486, 0.4986, 0.1734], ["Ge", 0.0014, 0.2514, 0.1734], ["Ge", 0.0014, 0.7514, 0.1734], ["Ge", 0.5014, 0.2514, 0.1734], ["Ge", 0.5014, 0.7514, 0.1734], ["Ge", 0.1264, 0.1236, 0.1301], ["Ge", 0.3736, 0.3764, 0.1301], ["Ge", 0.1264, 0.6236, 0.1301], ["Ge", 0.3736, 0.8764, 0.1301], ["Ge", 0.6264, 0.1236, 0.1301], ["Ge", 0.8736, 0.3764, 0.1301], ["Ge", 0.6264, 0.6236, 0.1301], ["Ge", 0.8736, 0.8764, 0.1301], ["Ge", 0.0005, 0.0025, 0.0854], ["Ge", 0.2475, 0.251, 0.0871], ["Ge", 0.0023, 0.5045, 0.0838], ["Ge", 0.2421, 0.7519, 0.083], ["Ge", 0.4944, 0.0059, 0.0868], ["Ge", 0.7469, 0.2517, 0.0858], ["Ge", 0.5016, 0.5028, 0.0844], ["Ge", 0.7485, 0.7489, 0.0861], ["Ge", 0.3443, 0.1053, 0.043], ["Ge", 0.3752, 0.6277, 0.0387], ["Ge", 0.8726, 0.1266, 0.0421], ["Ge", 0.8703, 0.6278, 0.0389], ["Si", 0.1309, 0.3757, 0.0426], ["Si", 0.1229, 0.8882, 0.039], ["Si", 0.6255, 0.3745, 0.0413], ["Si", 0.6231, 0.8795, 0.0474], ["Si", 0.256, 0.9508, 0.986], ["Si", 0.2778, 0.4707, 0.0015], ["Si", 0.747, 0.9929, 0.0058], ["Si", 0.7754, 0.4716, 0.0019], ["Ge", 0.9885, 0.2671, 0.9991], ["Ge", 0.9566, 0.7972, 0.9959], ["Ge", 0.4671, 0.2522, 0.0088], ["Ge", 0.4861, 0.7874, 0.9998], ["O", 0.8613, 0.6185, 0.6273], ["Hf", 0.6834, 0.4612, 0.9056], ["O", 0.2187, 0.7784, 0.4832], ["Hf", 0.9238, 0.8894, 0.7786], ["O", 0.5313, 0.9103, 0.6472], ["O", 0.9233, 0.8161, 0.5755], ["O", 0.8019, 0.3541, 0.8751], ["O", 0.6553, 0.0727, 0.9773], ["O", 0.4191, 0.2852, 0.849], ["O", 0.3464, 0.9915, 0.5448], ["O", 0.3699, 0.3681, 0.9804], ["B", 0.3184, 0.2168, 0.8477], ["Hf", 0.7825, 0.2001, 0.648], ["O", 0.8944, 0.3266, 0.6924], ["O", 0.2056, 0.1694, 0.7358], ["O", 0.512, 0.1972, 0.6054], ["O", 0.1251, 0.954, 0.8895], ["O", 0.5543, 0.0552, 0.552], ["O", 0.0176, 0.4699, 0.8531], ["O", 0.0434, 0.1297, 0.5756], ["B", 0.0965, 0.902, 0.8515], ["Hf", 0.0921, 0.1232, 0.7816], ["Hf", 0.8131, 0.7235, 0.6816], ["Hf", 0.1773, 0.7647, 0.9085], ["O", 0.5407, 0.7456, 0.9501], ["O", 0.0495, 0.5116, 0.5845], ["O", 0.8621, 0.4656, 0.7843], ["O", 0.7136, 0.6206, 0.7808], ["Hf", 0.3602, 0.1939, 0.633], ["B", 0.9012, 0.7396, 0.9076], ["O", 0.4336, 0.2387, 0.6927], ["O", 0.8509, 0.2423, 0.4745], ["B", 0.1938, 0.6507, 0.4939], ["O", 0.1173, 0.6161, 0.4574], ["O", 0.8775, 0.0648, 0.6679], ["O", 0.5131, 0.5389, 0.4847], ["Hf", 0.9365, 0.327, 0.832], ["Hf", 0.1217, 0.1303, 0.9087], ["Hf", 0.0023, 0.9534, 0.6823], ["Hf", 0.4159, 0.3323, 0.9106], ["O", 0.7217, 0.3554, 0.6243], ["O", 0.9927, 0.2824, 0.5231], ["O", 0.5564, 0.3962, 0.6691], ["O", 0.0666, 0.425, 0.6752], ["O", 0.9148, 0.6345, 0.8831], ["O", 0.7349, 0.5778, 0.568], ["O", 0.6463, 0.2093, 0.6865], ["Hf", 0.9807, 0.4329, 0.7373], ["Hf", 0.1845, 0.011, 0.588], ["B", 0.4576, 0.0185, 0.53], ["Hf", 0.9846, 0.0928, 0.5177], ["O", 0.1373, 0.4981, 0.7507], ["Hf", 0.5049, 0.6815, 0.8963], ["O", 0.7245, 0.5275, 0.9592], ["O", 0.8757, 0.3764, 0.9871], ["O", 0.8113, 0.8087, 0.8943], ["O", 0.2537, 0.1604, 0.478], ["B", 0.7577, 0.5788, 0.6088], ["O", 0.1138, 0.585, 0.9034], ["O", 0.0656, 0.9648, 0.8177], ["B", 0.191, 0.4123, 0.6671], ["Hf", 0.7808, 0.9135, 0.5756], ["O", 0.3539, 0.0148, 0.6326], ["O", 0.2542, 0.187, 0.5846], ["O", 0.4591, 0.6667, 0.5365], ["O", 0.6679, 0.5956, 0.8689], ["O", 0.6407, 0.769, 0.6915], ["O", 0.9375, 0.4406, 0.476], ["O", 0.3914, 0.3516, 0.4518], ["O", 0.2588, 0.4232, 0.9026], ["O", 0.9201, 0.7269, 0.8017], ["O", 0.9827, 0.7595, 0.9387], ["B", 0.8038, 0.5595, 0.7639], ["O", 0.8032, 0.0814, 0.8835], ["B", 0.2427, 0.761, 0.6251], ["O", 0.7336, 0.8491, 0.6356], ["O", 0.4008, 0.9203, 0.9886], ["O", 0.0305, 0.2279, 0.948], ["O", 0.9649, 0.2959, 0.6248], ["O", 0.3514, 0.8008, 0.6402], ["B", 0.6281, 0.8421, 0.6587], ["O", 0.8374, 0.0249, 0.5325], ["O", 0.6681, 0.5531, 0.638], ["O", 0.2691, 0.4503, 0.6955], ["B", 0.5738, 0.1002, 0.9469], ["O", 0.2781, 0.1927, 0.8879], ["O", 0.186, 0.6605, 0.6359], ["O", 0.4959, 0.4985, 0.9099], ["O", 0.3162, 0.9187, 0.4331], ["O", 0.8377, 0.9005, 0.9823], ["O", 0.3062, 0.5854, 0.4901], ["O", 0.06, 0.9789, 0.741], ["O", 0.4865, 0.1225, 0.7722], ["B", 0.245, 0.4555, 0.7379], ["O", 0.3349, 0.7142, 0.8914], ["O", 0.5832, 0.0559, 0.9083], ["Hf", 0.6372, 0.6635, 0.5264], ["B", 0.1991, 0.506, 0.9219], ["Hf", 0.3555, 0.2297, 0.7546], ["B", 0.4161, 0.5985, 0.5055], ["Hf", 0.7669, 0.7096, 0.8307], ["O", 0.7812, 0.2319, 0.8098], ["O", 0.0397, 0.1965, 0.8526], ["O", 0.8685, 0.8461, 0.7229], ["O", 0.1199, 0.972, 0.5308], ["O", 0.1356, 0.6314, 0.5336], ["O", 0.4594, 0.0007, 0.4873], ["O", 0.1035, 0.7825, 0.8522], ["O", 0.1788, 0.8277, 0.5963], ["Hf", 0.6923, 0.9408, 0.8715], ["B", 0.9745, 0.3481, 0.6613], ["O", 0.2637, 0.178, 0.8123], ["O", 0.9007, 0.0825, 0.7793], ["O", 0.5989, 0.3033, 0.9052], ["O", 0.3262, 0.4012, 0.7628], ["O", 0.5871, 0.8015, 0.8596], ["Hf", 0.2512, 0.9844, 0.4874], ["B", 0.1285, 0.5199, 0.5516], ["O", 0.6946, 0.0891, 0.765], ["O", 0.8825, 0.8694, 0.4492], ["O", 0.2113, 0.5377, 0.9626], ["O", 0.2128, 0.0604, 0.9571], ["O", 0.121, 0.0182, 0.6459], ["O", 0.2131, 0.828, 0.9623], ["B", 0.4115, 0.9058, 0.6404], ["B", 0.7935, 0.1342, 0.7836], ["Hf", 0.0279, 0.6956, 0.6032], ["O", 0.6998, 0.0947, 0.6027], ["O", 0.1876, 0.4184, 0.5419], ["B", 0.5917, 0.0926, 0.7881], ["O", 0.2225, 0.3414, 0.6351], ["B", 0.5505, 0.281, 0.6834], ["O", 0.7146, 0.6906, 0.4731], ["B", 0.0151, 0.5618, 0.8779], ["Hf", 0.694, 0.2005, 0.8664], ["Hf", 0.1058, 0.303, 0.5801], ["O", 0.6621, 0.8211, 0.5476], ["B", 0.5875, 0.1166, 0.5869], ["O", 0.7716, 0.8902, 0.8171], ["B", 0.6489, 0.4329, 0.6435], ["O", 0.6068, 0.0734, 0.8307], ["O", 0.014, 0.2907, 0.7748], ["O", 0.6368, 0.1323, 0.4538], ["B", 0.9273, 0.3282, 0.4907], ["O", 0.9779, 0.7868, 0.6578], ["O", 0.8531, 0.5778, 0.7242], ["O", 0.0614, 0.0391, 0.4617], ["O", 0.4858, 0.1859, 0.9559]]}, "definitions": "The barrier for holes is the channel's valence edge less the insulator's, and that for electrons is the insulator's conduction edge less the channel's. By our own rule, the glass's valence edge passes over one filled level for every 20 anions, which in oxides usually puts it 0.2 to 0.7 eV under the highest, and with nitrogen can put it further. Its conduction edge passes over up to as many empty levels that are spread over fewer than ten atoms.", "run_times": ["r²SCAN and HSE06 on the channel's crystal in our DFT code (8 atoms): 227 s on 16 vCPUs (AMD EPYC).", "melt, quench and vibrations of the glass with PET-MAD, 6 runs (110 atoms): 899 to 1,088 s each on 4 vCPUs (Intel Xeon).", "r²SCAN relaxation of the glass in our DFT code, 6 runs (110 atoms): 247 to 1,365 s each on 16 vCPUs (AMD EPYC, Intel Xeon).", "levels of the glass in our DFT code, once with HSE06 and twice with dielectric-dependent PBE0, 6 runs (110 atoms): 320 to 625 s each on 16 vCPUs (AMD EPYC, Intel Xeon).", "melt and quench of the insulator on the channel with PET-MAD, 10 runs (236 atoms): 1,027 to 1,796 s each on 16 vCPUs (AMD EPYC).", "r²SCAN relaxation of the stack in our DFT code, 10 runs (236 atoms): 247 to 826 s each on 16 vCPUs (AMD EPYC, Intel Xeon)."]}